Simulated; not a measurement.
{"film": "Mo", "face": "Mo(110)", "precursor": "Mo(PhEt)2", "co_reactants": ["O2", "NH3"], "abbreviations": {"PhEt": "ethylbenzene, C8H10"}, "about": "A calculated cycle of thermal atomic layer deposition (ALD), in growth on one face of the film itself, so it says nothing of nucleation on another material. Its values are calculated, and use a measurement only where they say so. The precursor and the process may never have been tried, and volatility wasn't calculated. * marks an adsorbed species, (g) a gas and (s) a solid. Formulas show which atoms are joined, and no multiple bonds.", "caveat": "In rev-vdW-DF2's tests of this slab with Cl, CO and an adatom, a finer k-mesh than the energies' moved an energy of adsorption by up to 0.03 eV (1.5%), a wider cell (where the site was the same) by 0.02 eV (0.8%), and more held layers by 0.02 eV (0.9%), where the percentages are of those energies' mean size. ", "series": ["Thermal ALD on Mo(110) with O2 and then NH3, in which the metal's precursor changes", "Thermal ALD on Mo(110) from Mo(PhEt)2, in which the co-reactant changes", "Thermal ALD from Mo(PhEt)2 and O2 and then NH3, in which the film or its face changes"], "conditions": "Mo(PhEt)2 at 10 Pa for 2 s, then O2 at 100 Pa for 10 s, then NH3 at 100 Pa for 10 s, each followed by 5 s in vacuum.", "method": {"slab": "The slab was cut from the crystal at rev-vdW-DF2's lattice (a = 3.149 Å), and is 6.7 Å thick, with its lowest 50% of atoms held.", "dft": "Plane-wave PAW DFT in our DFT code. Each adsorbed fragment and each step was calculated alone on a slab about 11 to 14 Å wide. Learned potentials proposed poses and paths, and rev-vdW-DF2 gave the structures and the adsorbates' harmonic vibrations. r²SCAN+rVV10, optB88-vdW and RPBE are single points on those. optB88-vdW is close kin to rev-vdW-DF2, so their agreement shows little. RPBE has no dispersion, and can leave a molecule unbound on those structures, which acts as a false barrier to its landing, so its kinetics means little for bulky precursors.", "network": "The steps were listed by rule: the loss of each ligand, the scissions of small fragments, chosen transfers of H and of ligands, and the ways to volatile products. A step outside that list may be faster. A metal complex or silane that any of our cycles doses is taken only in the pose in which it lands, even where a step makes it on the face. Some have a form that is lower by 0.2 to about 2 eV, so such a step can be far too slow. A larger ligand breaks down only by the one or two routes that a rough search with the learned potential PET-MAD found easiest, and takes H in one order. That choice matters: for one Ru precursor, adding other cycles' carbon fragments cut the growth 7 to 600 times, and the precursor's own deposition thousands of times.", "rates": "Harmonic transition-state theory, on the adsorbates' own modes less a saddle's lowest, with those under 50 cm⁻¹ raised to that, and ideal gases with their full entropy. There's no tunnelling, and equivalent paths count once. Diffusion and a molecule's landing in its adsorbed state are assumed to have no barrier. An atom joins or leaves a solid, with no barrier, as a bare adatom. On a flat face a lone one usually lies well above the solid, so the last ligand may leave more easily at a real step or island. A metal atom can also do so with one of the face's O, as at a kink, and in a further run with one halogen. Either can give etching, which may or may not be real. Where DFT's layers of a compound film's own elements, or of Al or Zn, gather into islands, atoms also pass straight between those and the solids, which can speed etching as well as growth, though a step's values are a lone adatom's. Other atoms first have to leave theirs.", "simulation": "Our own mean-field rate equations, with 15 sites a nm² and nothing fitted to measurements, ran from the clean face for up to 100 cycles. Residues can go on building up for thousands, so even a growth that isn't marked as still changing may later fall, or stop. By-products never return, one with a metal, Si or B but no C or H leaves no faster than its vapour pressure in that functional allows (where it isn't also a reactant, and the calculated solids and 100 Pa of O2 can make it up; RPBE's is often many powers of ten above the others', and can give false etching), and the face keeps its structure. In a cycle, residues stay on top and block the face, and a solid that their chemical potentials favour is only noted. The precursor was also run by itself, on the steps that all its cycles on this face share, and once more with its metal's carbides, nitrides, oxides and phosphides free to grow and one atomic layer of the film within reach. Any carbon of its own can also become graphite, with no barrier, in a third such run, and in no other. In those three its own O, and its N except on a nitride, are crowded as its other fragments are. No other solid has a surface of its own, so the model can miss the growth of an oxide that ends a real window. The cycles ended sooner only where they repeated exactly, or were very slow to integrate. Any others are marked as still changing if their deposit varied by over 5% plus 0.005 atoms a nm² in the last 30, unless they swing. A swing's mean can depend on the time steps. Bare foreign adatoms that are under 1e-20 a site name no solid, unless the face also holds islands of them, or bare carbon chains.", "crowding": "A fragment's binding weakens as in DFT's layers of it, or of one with the same two or more atoms other than H, and steeply beyond the densest, which a small cell can make too sharp for a large ligand. Any other, and NH3, is raised by the layer's spreading pressure times its van der Waals footprint, and if it's volatile by at most its binding. Any attraction in DFT's layers is left out, unless single atoms gather into islands. A gas with a calculated vapour pressure counts as volatile above 1e-4 Pa, a sharp switch that can itself start or stop the growth. Only this cycle's own layers lend their curves, so another cycle on this face may crowd the same fragment differently. A molecule that may lie on top of the layer takes almost no room, so one that evaporates slowly can pile up past a layer. A metal complex's saddle is raised as its reactants are, and any other by the mean of its two sides. There are no hydrogen bonds between unlike species, so NH3 and H2O are hindered too much. In 5678 of our rev-vdW-DF2 calculations of a fragment or a saddle in a layer of another, made after this rule was chosen, the mean rise was 0.52 eV, and 0.80 eV by this rule, whose mean error was 0.50 eV (77% of the rises' mean size). 40% of those layers were of O, CO, Cl or F, and 75% on pure metals. A full layer can jam, since a step's products need their whole size in it, which can give a false lack of growth. Growth can be very sensitive to those sizes: making one residue 7% smaller cut one cycle's a hundredfold, and giving fragments that differ only in H their own sizes, in place of one, moved some onsets by over 200 K, in several functionals alike. The model also assumes that H crowds only H, that bare metal atoms crowd only each other, that a co-reactant's own O, N, halogen, Si, B, Al or Zn species crowd only each other (but for O beside a halide or oxide precursor), and that all the rest crowd each other. In DFT's layers those groups do crowd each other. The assumption stands in for a real layer's defects and for reactions on top of it, so the groups' amounts can add up to more than a real face holds. One further run has a single group. Where a layer was calculated in two cells, and its lone fragment binds more strongly in the wider one than in the narrower, that gain is left out, as is any smaller repulsion."}, "checks_against_measurements": ["This model missed our pass mark against published processes (70% of each outcome right, and temperatures within 50 K, better than guessing their median and 75% in order). So did an earlier version, whose cases guided its changes. It ran at its own doses, on flat faces, and is fitted to no case, but wasn't built blind to any. Growth counted, self-limited or not, at any temperature that the paper tried, unless one foreign solid stayed favoured. The figures are rev-vdW-DF2's. Its new cases are too few for a pass. Of 6 processes that grew the metal, it grew it in 3, but all of those are just old cases with one more dose. In 6 that grew an oxide or a nitride, it grew no metal, but nothing else either. For 7 precursors, its temperatures of decomposition were a mean 219 K from the published ones (42% of the absolute temperature; +162 K with its sign), or 120 K (23%; +40 K) if their carbon can become graphite, against 85 K for guessing their median. Many of the published ones are only upper bounds, and one is disputed. On the old cases, which are no test of the changes, it grew the metal in 19 of the 24 that did (RPBE in 4, and rev-vdW-DF2 in 2 if every adsorbate crowds every other), and wrongly in 3 of the 11 that didn't. It was off by 78 K (16%; +58 K) in 18 lowest reported temperatures of growth, against 47 K for guessing, and by 267 K (50%; +255 K) in 8 of decomposition, or 126 K (24%; +37 K) with graphite, against 86 K. Temperatures outside 50 to 650 °C count as those ends, and without graphite 9 of the 15 precursors didn't decompose below 650 °C. Most of the processes that grew the metal burn the ligands of Ru, Rh or Ir, and none confirms the model's growth from a chloride, or of a silicide or an aluminide.", "Against the tabulated enthalpies of 26 whole reactions of 12 precursors (halides, carbonyls and RuO₄), for each molecule of precursor, the mean absolute error was 1.57 eV (47% of the mean size) in rev-vdW-DF2, 1.59 (47%) in r²SCAN+rVV10, 1.94 (57%) in optB88-vdW and 1.76 (52%) in RPBE. Every one was too far uphill in every method, so the methods' spread doesn't show this error. VASP repeated three of them in all but RPBE, and was a further 0.05 to 0.36 eV uphill (2% to 13% of the error). In rev-vdW-DF2, 93 differences between them of over 0.3 eV (5.1 on average) were 15% off, and 95% had the right sign. So rev-vdW-DF2 missed our pass mark (0.5 eV and 15%). For 3 that burn two precursors' ligands, the mean absolute error was 5.53 eV (8.9% of the mean size) in rev-vdW-DF2, 4.46 (7.1%) in r²SCAN+rVV10, 5.67 (9.1%) in optB88-vdW and 4.88 (7.8%) in RPBE. So rev-vdW-DF2 missed our pass mark (the same).", "Against 15 barriers of small molecules on Ru, Rh, Ir and NiAl, derived from measurements (three are those of functionals that match molecular beams, one of them RPBE), the mean absolute error was 0.41 eV (46% of the mean size) in rev-vdW-DF2, 0.50 (55%) in r²SCAN+rVV10, 0.35 (39%) in optB88-vdW and 0.16 (18%) in RPBE. On average rev-vdW-DF2 put the 7 from the gas 0.56 eV (77%) too low, the 5 splittings on the surface 0.29 eV (31%) too low and the 3 recombinations 0.28 eV (22%) too high. In rev-vdW-DF2, 29 differences between them of over 0.2 eV (0.87 on average) were 58% off, and 86% had the right sign. So rev-vdW-DF2 missed our pass mark (0.2 eV and 25%, with differences under 50% off and 85% right in sign). RPBE met it. Trends between faces are barely tested. No measured case had a halogen, a precursor or a large ligand, or was on Mo or a silicide.", "Against 9 binding energies of H, O and small molecules on Ru, Rh and Ir, derived from measurements, the mean absolute error was 0.33 eV (29% of the mean size) in rev-vdW-DF2, 0.49 (43%) in r²SCAN+rVV10, 0.33 (29%) in optB88-vdW and 0.29 (25%) in RPBE. In rev-vdW-DF2, all of them were too strong. RPBE's error is mostly that of NH₃ and two alkanes, which it binds too weakly or not at all. In rev-vdW-DF2, 7 differences between them of over 0.2 eV (0.61 on average) were 25% off, and 100% had the right sign. So rev-vdW-DF2 missed our pass mark (0.2 eV and 25%, with differences under 50% off and 85% right in sign). Trends between faces are barely tested. No measured case had a halogen, a precursor or a large ligand, or was on Mo or a compound."], "this_network": {"fragments": 99, "steps": {"with a saddle": 166, "with no saddle on their lowest proposed path": 2, "with an estimated top": 5}, "layers": 17}, "how_steps_are_given": "Each functional's list is the reaction energy and the barrier (electronic, in eV), and log10 of the rate constant per second at 200, 300 and 400 °C. All are for the bare face, and count from reactants that lie apart, so crowding changes them. A rate is the constant times each reactant's coverage, and a landing's is for one site at its dose's pressure. The bonds and the prefactor are rev-vdW-DF2's, and the prefactor goes with the electronic barrier at 300 °C. The lists of fastest steps rank only scissions, chosen transfers and desorption, and not additions or most other reverse steps, which may be faster.", "cycle": {"simulation": "rev-vdW-DF2's at 400 °C", "outcome": "self-limited growth", "its last cycle's balance for each Mo atom, to two figures, without traces but with side reactions, which an endless supply of gas can make huge": "Mo(PhEt)2(g) + 14 O2(g) → Mo(s) + 0.16 PhEt(g) + 0.08 cyclo[C(CHCH2)CHCHCHCHCH](g) + 13 CO2(g) + 0.77 CO(g) + 8.8 H2(g)", "route": "One closed route along that cycle's net flows, for one unit of Mo. Others run beside it, so its net reaction needn't be the balance. On balance this route takes up no NH3.", "net": {"reaction": "Mo(PhEt)2(g) + 16 O2(g) → Mo(s) + 16 CO2(g) + 10 H2(g)", "electronic energy, and free energy at 200, 300 and 400 °C with each gas at 1 bar, in eV": {"rev-vdW-DF2": [-62.22, -68.51, -69.53, -70.59], "r²SCAN+rVV10": [-60.78, -67.07, -68.09, -69.15], "optB88-vdW": [-62.63, -68.92, -69.94, -71.0], "RPBE": [-62.05, -68.33, -69.35, -70.41]}, "agreement": "The functionals agree on the sign at 300 °C, where they differ by up to 1.85 eV, or 3% of its mean size.", "by_other_methods": {"about": "Enthalpy at 298 K, partly from measurement. The gases and the solid's free atoms are in each method, in Gaussians, with rev-vdW-DF2's vibrations. The atoms condense by their elements' measured enthalpies of sublimation (CRC Handbook, 2000), and a compound forms from its elements in rev-vdW-DF2. It has no spin–orbit coupling, whose lowering of a heavy atom would put deposition further downhill. No rate or simulation uses it. Against the tabulated enthalpies of 12 reductions of gaseous halides and oxides by H₂, the mean absolute error was 0.46 eV (20% of the mean size) in ωB97M-V, 0.55 (23%) in ωB97M(2) and 0.35 (15%) in CCSD(T). So ωB97M-V missed our pass mark (0.5 eV and 15%). On the 26 reactions by which the slabs' methods were checked, the mean absolute error was 0.72 eV (21% of the mean size) in ωB97M-V, 0.85 (25%) in ωB97M(2) and 0.32 (9.4%) in CCSD(T). On the 3 that burn ligands, the mean absolute error was 1.68 eV (2.7% of the mean size) in ωB97M-V, 1.68 (2.7%) in ωB97M(2) and 0.32 (2.1%) in CCSD(T) (on the 1 that gave a value). No scored case had Rh or Ir.", "enthalpy_at_25_°C_eV": {"CCSD(T)": -66.8, "ωB97M-V": -65.93, "ωB97M(2)": -65.71}}}, "doses": [{"dose": "Mo(PhEt)2", "sum": "Mo(PhEt)2(g) → Mo(s) + 10 H2(g) + 8 C2*", "steps": [{"step": "Mo(PhEt)2(g) → Mo(PhEt)2*", "rev-vdW-DF2": [-2.2, 0.0, 3.7, 3.6, 3.6], "r²SCAN+rVV10": [-2.51, 0.0, 3.7, 3.6, 3.6], "optB88-vdW": [-2.11, 0.0, 3.7, 3.6, 3.6], "RPBE": [0.21, 0.21, -3.6, -3.2, -2.9]}, {"step": "Mo(PhEt)2* → Mo(cyclo[C(CHCH3)CHCHCHCHCH])(PhEt)* + H*", "rev-vdW-DF2": [-3.53, 0.38, 10.5, 11.1, 11.5], "r²SCAN+rVV10": [-3.86, 0.4, 10.4, 10.9, 11.4], "optB88-vdW": [-3.21, 0.44, 9.9, 10.5, 11.0], "RPBE": [-2.18, 0.46, 9.7, 10.4, 10.9], "bonds_at_the_saddle": "C–H 1.47 Å", "log10_prefactor": 14.4}, {"step": "Mo(cyclo[C(CHCH3)CHCHCHCHCH])(PhEt)* → Mo(PhEt)* + cyclo[C(CHCH3)CHCHCHCHCH]*", "rev-vdW-DF2": [-0.51, 0.75, 4.5, 6.1, 7.2], "r²SCAN+rVV10": [-0.55, 0.85, 3.5, 5.2, 6.5], "optB88-vdW": [-0.59, 0.53, 6.9, 8.1, 8.9], "RPBE": [-0.69, 0.08, 11.6, 12.0, 12.2], "bonds_at_the_saddle": "Mo–C 2.95 Å", "log10_prefactor": 12.7}, {"step": "Mo(PhEt)* → Mo(cyclo[C(CHCH3)CHCHCHCHCH])* + H*", "rev-vdW-DF2": [-0.53, 0.46, 9.0, 9.6, 10.1], "r²SCAN+rVV10": [-0.67, 0.41, 9.6, 10.1, 10.5], "optB88-vdW": [-0.4, 0.55, 8.1, 8.9, 9.4], "RPBE": [-0.12, 0.72, 6.2, 7.3, 8.1], "bonds_at_the_saddle": "C–H 1.44 Å", "log10_prefactor": 13.7}, {"step": "Mo(cyclo[C(CHCH3)CHCHCHCHCH])* → Mo* + cyclo[C(CHCH3)CHCHCHCHCH]*", "rev-vdW-DF2": [-0.16, 0.58, 7.0, 8.1, 8.9], "r²SCAN+rVV10": [-0.16, 0.63, 6.5, 7.7, 8.5], "optB88-vdW": [-0.22, 0.49, 8.0, 8.9, 9.6], "RPBE": [-0.3, 0.49, 8.0, 8.9, 9.6], "bonds_at_the_saddle": "Mo–C 2.98 Å", "log10_prefactor": 13.2}, {"step": "cyclo[C(CHCH3)CHCHCHCHCH]* → cyclo[C(CHCH2)CHCHCHCHCH]* + H*", "times": "2", "rev-vdW-DF2": [-0.69, 0.33, 10.6, 11.0, 11.3], "r²SCAN+rVV10": [-0.75, 0.36, 10.3, 10.8, 11.1], "optB88-vdW": [-0.66, 0.39, 9.9, 10.5, 10.8], "RPBE": [-0.6, 0.41, 9.8, 10.3, 10.7], "bonds_at_the_saddle": "C–H 1.52 Å", "log10_prefactor": 13.9}, {"step": "cyclo[C(CHCH2)CHCHCHCHCH]* → cyclo[C(CHCH)CHCHCHCHCH]* + H*", "times": "2", "rev-vdW-DF2": [-0.29, 0.62, 7.9, 8.8, 9.5], "r²SCAN+rVV10": [-0.33, 0.67, 7.3, 8.4, 9.1], "optB88-vdW": [-0.23, 0.65, 7.5, 8.5, 9.3], "RPBE": [-0.22, 0.66, 7.4, 8.5, 9.2], "bonds_at_the_saddle": "C–H 1.67 Å", "log10_prefactor": 14.3}, {"step": "cyclo[C(CHCH)CHCHCHCHCH]* → cyclo[C(CCH)CHCHCHCHCH]* + H*", "times": "2", "rev-vdW-DF2": [-0.64, 0.48, 9.3, 10.0, 10.5], "r²SCAN+rVV10": [-0.74, 0.46, 9.4, 10.1, 10.6], "optB88-vdW": [-0.57, 0.56, 8.5, 9.3, 9.9], "RPBE": [-0.62, 0.51, 8.9, 9.7, 10.2], "bonds_at_the_saddle": "C–H 1.48 Å", "log10_prefactor": 14.2}, {"step": "cyclo[C(CCH)CHCHCHCHCH]* → cyclo[C(CCH)CCHCHCHCH]* + H*", "times": "2", "rev-vdW-DF2": [0.17, 1.01, 3.8, 5.4, 6.6], "r²SCAN+rVV10": [0.15, 1.07, 3.1, 4.9, 6.1], "optB88-vdW": [0.18, 1.07, 3.1, 4.9, 6.1], "RPBE": [0.2, 1.06, 3.2, 4.9, 6.2], "bonds_at_the_saddle": "C–H 1.57 Å", "log10_prefactor": 14.3}, {"step": "cyclo[C(CCH)CCHCHCHCH]* → cyclo[C(C)CCHCHCHCH]* + CH*", "times": "2", "rev-vdW-DF2": [-0.04, 1.12, 1.8, 3.8, 5.2], "r²SCAN+rVV10": [-0.11, 1.16, 1.3, 3.4, 4.8], "optB88-vdW": [-0.08, 1.12, 1.8, 3.8, 5.2], "RPBE": [-0.06, 1.15, 1.5, 3.5, 5.0], "bonds_at_the_saddle": "C–C 2.04 Å", "log10_prefactor": 13.6}, {"step": "cyclo[C(C)CCHCHCHCH]* → CCHCHCHCHCC*", "times": "2", "rev-vdW-DF2": [-0.69, 0.92, 3.9, 5.6, 6.7], "r²SCAN+rVV10": [-0.86, 0.89, 4.2, 5.8, 6.9], "optB88-vdW": [-0.68, 0.97, 3.3, 5.1, 6.3], "RPBE": [-0.73, 0.92, 3.9, 5.5, 6.7], "bonds_at_the_saddle": "C–C 1.89 Å", "log10_prefactor": 13.6}, {"step": "CCHCHCHCHCC* → CCHCHCCHCC* + H*", "times": "2", "rev-vdW-DF2": [-0.28, 0.6, 8.3, 9.2, 9.9], "r²SCAN+rVV10": [-0.36, 0.61, 8.2, 9.1, 9.8], "optB88-vdW": [-0.27, 0.66, 7.6, 8.6, 9.4], "RPBE": [-0.26, 0.65, 7.7, 8.8, 9.5], "bonds_at_the_saddle": "C–H 1.61 Å", "log10_prefactor": 14.4}, {"step": "CCHCHCCHCC* → CHCCHCC* + CHC*", "times": "2", "rev-vdW-DF2": [-0.62, 0.95, 4.0, 5.6, 6.7], "r²SCAN+rVV10": [-0.67, 0.96, 3.9, 5.5, 6.6], "optB88-vdW": [-0.53, 1.09, 2.5, 4.4, 5.7], "RPBE": [-0.6, 1.09, 2.5, 4.3, 5.6], "bonds_at_the_saddle": "C–C 1.80 Å", "log10_prefactor": 13.9}, {"step": "CHCCHCC* → CHCCH* + C2*", "times": "2", "rev-vdW-DF2": [-0.47, 0.92, 3.7, 5.3, 6.5], "r²SCAN+rVV10": [-0.61, 0.87, 4.2, 5.7, 6.8], "optB88-vdW": [-0.46, 0.97, 3.2, 4.9, 6.1], "RPBE": [-0.43, 1.02, 2.7, 4.5, 5.7], "bonds_at_the_saddle": "C–C 2.06 Å", "log10_prefactor": 13.4}, {"step": "CHCCH* → CHC* + CH*", "times": "2", "rev-vdW-DF2": [-0.78, 0.51, 7.9, 8.9, 9.5], "r²SCAN+rVV10": [-0.92, 0.51, 8.0, 8.9, 9.6], "optB88-vdW": [-0.83, 0.51, 8.0, 9.0, 9.6], "RPBE": [-0.83, 0.5, 8.1, 9.0, 9.6], "bonds_at_the_saddle": "C–C 1.96 Å", "log10_prefactor": 13.4}, {"step": "CHC* → C2* + H*", "times": "4", "rev-vdW-DF2": [-0.15, 1.0, 3.8, 5.5, 6.6], "r²SCAN+rVV10": [-0.21, 1.02, 3.6, 5.3, 6.5], "optB88-vdW": [-0.14, 1.05, 3.3, 5.1, 6.3], "RPBE": [-0.1, 1.05, 3.3, 5.0, 6.3], "bonds_at_the_saddle": "C–H 1.39 Å", "log10_prefactor": 14.3}, {"step": "CH* → C* + H*", "times": "4", "rev-vdW-DF2": [-0.01, 1.11, 2.3, 4.2, 5.5], "r²SCAN+rVV10": [-0.03, 1.18, 1.5, 3.5, 4.9], "optB88-vdW": [0.04, 1.17, 1.6, 3.6, 5.0], "RPBE": [0.16, 1.24, 0.9, 3.0, 4.5], "bonds_at_the_saddle": "C–H 1.53 Å", "log10_prefactor": 13.9}, {"step": "2 C* → C2*", "times": "2", "rev-vdW-DF2": [-0.13, 1.65, -4.3, -1.3, 0.9], "r²SCAN+rVV10": [-0.1, 1.72, -5.0, -1.9, 0.4], "optB88-vdW": [-0.21, 1.57, -3.5, -0.6, 1.4], "RPBE": [-0.35, 1.39, -1.5, 1.1, 2.8], "bonds_at_the_saddle": "C–C 2.06 Å", "log10_prefactor": 13.2}, {"step": "2 H* → H2*, with no saddle by assumption", "times": "10", "note": "Many starts of H2* fell apart as they relaxed on the learned potential PET-MAD, so the simulation lets it split and rejoin with no saddle, beside any path that has one. DFT didn't test that.", "reaction_energy_eV": {"rev-vdW-DF2": 1.01, "r²SCAN+rVV10": 1.13, "optB88-vdW": 0.99, "RPBE": 0.95}}, {"step": "H2* → H2(g)", "times": "10", "rev-vdW-DF2": [0.4, 0.4, 10.5, 11.1, 11.6], "r²SCAN+rVV10": [0.49, 0.49, 9.5, 10.3, 10.9], "optB88-vdW": [0.35, 0.35, 11.0, 11.6, 11.9], "RPBE": [0.21, 0.21, 12.6, 12.8, 13.0], "log10_prefactor": 14.7}, {"step": "Mo* → Mo(s)", "reaction_energy_eV": {"rev-vdW-DF2": -1.12, "r²SCAN+rVV10": -1.18, "optB88-vdW": -1.03, "RPBE": -0.99}}]}, {"dose": "O2", "sum": "16 O2(g) + 8 C2* → 16 CO2(g)", "steps": [{"step": "O2(g) → O2*", "times": "16", "rev-vdW-DF2": [-1.65, 0.0, 5.2, 5.1, 5.1], "r²SCAN+rVV10": [-1.42, 0.0, 5.2, 5.1, 5.1], "optB88-vdW": [-1.7, 0.0, 5.2, 5.1, 5.1], "RPBE": [-1.24, 0.0, 5.2, 5.1, 5.1]}, {"step": "O2* → 2 O*, with no saddle by assumption", "times": "16", "note": "Many starts of O2* fell apart as they relaxed on the learned potential PET-MAD, so the simulation lets it split and rejoin with no saddle, beside any path that has one. DFT didn't test that.", "reaction_energy_eV": {"rev-vdW-DF2": -6.85, "r²SCAN+rVV10": -7.38, "optB88-vdW": -6.89, "RPBE": -6.29}}, {"step": "C2* + O* → CCO*", "times": "8", "rev-vdW-DF2": [2.17, 2.7, -15.2, -10.2, -6.7], "r²SCAN+rVV10": [2.36, 2.87, -17.0, -11.7, -8.0], "optB88-vdW": [2.22, 2.74, -15.7, -10.6, -7.0], "RPBE": [1.98, 2.7, -15.2, -10.2, -6.7], "bonds_at_the_saddle": "C–O 1.58 Å", "log10_prefactor": 13.5}, {"step": "CCO* → CO* + C*", "times": "8", "rev-vdW-DF2": [-0.3, 0.84, 4.9, 6.4, 7.5], "r²SCAN+rVV10": [-0.37, 0.89, 4.4, 6.1, 7.2], "optB88-vdW": [-0.3, 0.79, 5.4, 6.9, 7.9], "RPBE": [-0.23, 0.64, 7.0, 8.2, 9.1], "bonds_at_the_saddle": "C–C 1.78 Å", "log10_prefactor": 13.9}, {"step": "C* + O* → CO*", "times": "8", "rev-vdW-DF2": [1.73, 2.56, -13.8, -9.0, -5.7], "r²SCAN+rVV10": [1.88, 2.79, -16.1, -11.0, -7.4], "optB88-vdW": [1.71, 2.54, -13.5, -8.8, -5.5], "RPBE": [1.4, 2.42, -12.3, -7.8, -4.7], "bonds_at_the_saddle": "C–O 1.88 Å", "log10_prefactor": 13.5}, {"step": "CO* + O* → CO2*", "times": "16", "rev-vdW-DF2": [1.47, 1.74, -5.9, -2.7, -0.4], "r²SCAN+rVV10": [1.56, 1.86, -7.2, -3.8, -1.3], "optB88-vdW": [1.51, 1.76, -6.1, -2.8, -0.5], "RPBE": [1.58, 1.77, -6.2, -2.9, -0.6], "bonds_at_the_saddle": "C–O 1.66 Å", "log10_prefactor": 12.6}, {"step": "CO2* → CO2(g)", "times": "16", "rev-vdW-DF2": [1.55, 1.55, 0.1, 3.0, 5.0], "r²SCAN+rVV10": [1.77, 1.77, -2.2, 1.0, 3.3], "optB88-vdW": [1.54, 1.54, 0.2, 3.1, 5.1], "RPBE": [0.58, 0.58, 10.5, 11.6, 12.3], "log10_prefactor": 16.7}]}]}, "competing_reactions": {"fastest_steps_of_each_reactant_and_ligand": {"Mo(PhEt)2*": [{"step": "Mo(PhEt)2* → Mo(cyclo[C(CHCH3)CHCHCHCHCH])(PhEt)* + H*", "values": "as above"}, {"step": "Mo(PhEt)2* → Mo(PhEt)* + PhEt*", "note": "Its top isn't a converged saddle, but is held where a learned potential's was.", "rev-vdW-DF2": [-3.34, 1.6, 3.4, 4.7], "r²SCAN+rVV10": [-3.56, 1.04, 2.1, 3.8, 5.1], "optB88-vdW": [-3.21, 1.09, 1.4, 3.3, 4.6], "RPBE": [-2.56, 1.12, 1.1, 3.1, 4.4], "log10_prefactor": 12.9}, {"step": "Mo(PhEt)2* + O* → Mo(cyclo[C(CHCH3)CHCHCHCHCH])(PhEt)* + OH*", "rev-vdW-DF2": [-2.42, 1.31, 0.2, 2.4, 4.0], "r²SCAN+rVV10": [-2.69, 1.37, -0.5, 1.9, 3.6], "optB88-vdW": [-2.09, 1.42, -0.9, 1.5, 3.2], "RPBE": [-1.07, 1.42, -0.9, 1.5, 3.2], "bonds_at_the_saddle": "C–H 1.47 Å, H–O 1.20 Å", "log10_prefactor": 14.0}, {"step": "Mo(PhEt)2* → Mo(PhEt)2(g)", "rev-vdW-DF2": [2.2, 2.2, -5.5, -1.3, 1.5], "r²SCAN+rVV10": [2.51, 2.51, -8.9, -4.1, -0.8], "optB88-vdW": [2.11, 2.11, -4.5, -0.5, 2.2], "RPBE": [-0.21, 0.0, 13.0, 13.1, 13.1], "log10_prefactor": 18.0}], "O2*": [{"step": "O2* → 2 O*", "rev-vdW-DF2": [-6.85, 0.08, 11.6, 11.7, 11.8], "r²SCAN+rVV10": [-7.38, 0.05, 11.9, 12.0, 12.1], "optB88-vdW": [-6.89, 0.08, 11.6, 11.8, 11.9], "RPBE": [-6.29, 0.14, 11.0, 11.2, 11.4], "bonds_at_the_saddle": "O–O 1.30 Å", "log10_prefactor": 12.4}, {"step": "O2* → O2(g)", "rev-vdW-DF2": [1.65, 1.65, -1.2, 1.7, 3.7], "r²SCAN+rVV10": [1.42, 1.42, 1.2, 3.7, 5.4], "optB88-vdW": [1.7, 1.7, -1.8, 1.2, 3.3], "RPBE": [1.24, 1.24, 3.1, 5.3, 6.8], "log10_prefactor": 16.2}], "NH3*": [{"step": "NH3* + N* → NH2* + NH*", "rev-vdW-DF2": [-0.63, 0.58, 7.3, 8.1, 8.7], "r²SCAN+rVV10": [-0.65, 0.62, 7.0, 7.8, 8.4], "optB88-vdW": [-0.62, 0.6, 7.1, 7.9, 8.5], "RPBE": [-0.45, 0.7, 6.1, 7.1, 7.8], "bonds_at_the_saddle": "N–H 1.22 Å, N–H 1.45 Å", "log10_prefactor": 13.2}, {"step": "NH3* → NH2* + H*", "rev-vdW-DF2": [-0.83, 0.76, 5.8, 6.9, 7.7], "r²SCAN+rVV10": [-0.9, 0.78, 5.7, 6.8, 7.6], "optB88-vdW": [-0.82, 0.82, 5.2, 6.4, 7.3], "RPBE": [-0.65, 0.92, 4.1, 5.5, 6.5], "bonds_at_the_saddle": "N–H 1.33 Å", "log10_prefactor": 13.6}, {"step": "NH3* → NH3(g)", "rev-vdW-DF2": [1.12, 1.12, 4.3, 6.2, 7.5], "r²SCAN+rVV10": [1.21, 1.21, 3.3, 5.4, 6.8], "optB88-vdW": [1.12, 1.12, 4.3, 6.2, 7.4], "RPBE": [0.67, 0.67, 9.1, 10.2, 10.8], "log10_prefactor": 16.0}], "PhEt*": [{"step": "PhEt* → cyclo[C(CHCH3)CHCHCHCHCH]* + H*", "rev-vdW-DF2": [-0.7, 0.19, 11.7, 11.8, 12.0], "r²SCAN+rVV10": [-0.85, 0.17, 11.9, 12.0, 12.1], "optB88-vdW": [-0.59, 0.24, 11.2, 11.4, 11.6], "RPBE": [-0.3, 0.37, 9.7, 10.3, 10.6], "bonds_at_the_saddle": "C–H 1.47 Å", "log10_prefactor": 13.5}, {"step": "PhEt* + O* → cyclo[C(CHCH3)CHCHCHCHCH]* + OH*", "rev-vdW-DF2": [0.41, 1.22, 0.4, 2.4, 3.9], "r²SCAN+rVV10": [0.32, 1.23, 0.3, 2.4, 3.8], "optB88-vdW": [0.53, 1.3, -0.5, 1.7, 3.3], "RPBE": [0.8, 1.5, -2.6, 0.0, 1.8], "bonds_at_the_saddle": "C–H 1.48 Å, H–O 1.20 Å", "log10_prefactor": 13.1}, {"step": "PhEt* → PhEt(g)", "rev-vdW-DF2": [2.65, 2.65, -10.4, -5.4, -2.0], "r²SCAN+rVV10": [2.95, 2.95, -13.6, -8.0, -4.2], "optB88-vdW": [2.48, 2.48, -8.6, -3.9, -0.7], "RPBE": [0.8, 0.8, 9.3, 10.8, 11.9], "log10_prefactor": 17.9}]}, "the_precursor_alone": {"about": "One dose and purge of the precursor on the clean face at 400 °C, in rev-vdW-DF2's simulation.", "gases_given_off_less_taken_up_per_nm2": {"H2(g)": 9.1, "Mo(PhEt)2(g)": -0.94, "cyclo[C(CCH)CHCHCHCHCH](g)": 0.095}, "left_on_each_nm2": {"C2*": 6.7, "C*": 0.86}, "one_of_its_routes": "Mo(PhEt)2(g) → Mo(s) + 10 H2(g) + 8 C2*", "steps": [{"step": "Mo(PhEt)2(g) → Mo(PhEt)2*", "values": "as above"}, {"step": "Mo(PhEt)2* → Mo(cyclo[C(CHCH3)CHCHCHCHCH])(PhEt)* + H*", "values": "as above"}, {"step": "Mo(cyclo[C(CHCH3)CHCHCHCHCH])(PhEt)* → Mo(PhEt)* + cyclo[C(CHCH3)CHCHCHCHCH]*", "values": "as above"}, {"step": "Mo(PhEt)* → Mo(cyclo[C(CHCH3)CHCHCHCHCH])* + H*", "values": "as above"}, {"step": "Mo(cyclo[C(CHCH3)CHCHCHCHCH])* → Mo* + cyclo[C(CHCH3)CHCHCHCHCH]*", "values": "as above"}, {"step": "cyclo[C(CHCH3)CHCHCHCHCH]* → cyclo[C(CHCH2)CHCHCHCHCH]* + H*", "times": "2", "values": "as above"}, {"step": "cyclo[C(CHCH2)CHCHCHCHCH]* → cyclo[C(CHCH)CHCHCHCHCH]* + H*", "times": "2", "values": "as above"}, {"step": "cyclo[C(CHCH)CHCHCHCHCH]* → cyclo[C(CCH)CHCHCHCHCH]* + H*", "times": "2", "values": "as above"}, {"step": "cyclo[C(CCH)CHCHCHCHCH]* → cyclo[C(CCH)CCHCHCHCH]* + H*", "times": "2", "values": "as above"}, {"step": "cyclo[C(CCH)CCHCHCHCH]* → cyclo[C(C)CCHCHCHCH]* + CH*", "times": "2", "values": "as above"}, {"step": "cyclo[C(C)CCHCHCHCH]* → CCHCHCHCHCC*", "times": "2", "values": "as above"}, {"step": "CCHCHCHCHCC* → CCHCHCCHCC* + H*", "times": "2", "values": "as above"}, {"step": "CCHCHCCHCC* → CHCCHCC* + CHC*", "times": "2", "values": "as above"}, {"step": "CHCCHCC* → CHCCH* + C2*", "times": "2", "values": "as above"}, {"step": "CHCCH* → CHC* + CH*", "times": "2", "values": "as above"}, {"step": "CHC* → C2* + H*", "times": "4", "values": "as above"}, {"step": "CH* → C* + H*", "times": "4", "values": "as above"}, {"step": "2 C* → C2*", "times": "2", "values": "as above"}, {"step": "2 H* → H2*, with no saddle by assumption", "times": "10", "values": "as above"}, {"step": "H2* → H2(g)", "times": "10", "values": "as above"}, {"step": "Mo* → Mo(s)", "values": "as above"}]}, "by_thermodynamics": {"about": "Each reactant's most favourable overall reaction by itself or with the film, whatever its rate, among the calculated solids and this network's gases, by rev-vdW-DF2's free energy at 300 °C.", "Mo(PhEt)2": {"reaction": "31 Mo(s) + Mo(PhEt)2(g) → 16 Mo2C(s) + 10 H2(g)", "electronic energy, and free energy at 200, 300 and 400 °C with each gas at 1 bar, in eV": {"rev-vdW-DF2": [-8.81, -16.41, -17.45, -18.54], "r²SCAN+rVV10": [-7.02, -14.62, -15.66, -16.75], "optB88-vdW": [-8.04, -15.63, -16.67, -17.76], "RPBE": [-4.61, -12.21, -13.25, -14.34]}, "agreement": "The functionals agree on the sign at 300 °C, where they differ by up to 4.20 eV, or 27% of its mean size."}, "O2": {"reaction": "Mo(s) + O2(g) → MoO2(s)", "electronic energy, and free energy at 200, 300 and 400 °C with each gas at 1 bar, in eV": {"rev-vdW-DF2": [-6.27, -5.32, -5.13, -4.94], "r²SCAN+rVV10": [-6.48, -5.53, -5.34, -5.15], "optB88-vdW": [-6.56, -5.61, -5.42, -5.23], "RPBE": [-5.19, -4.23, -4.04, -3.86]}, "agreement": "The functionals agree on the sign at 300 °C, where they differ by up to 1.38 eV, or 28% of its mean size."}, "NH3": {"reaction": "2 Mo(s) + NH3(g) → Mo2N(s) + 3/2 H2(g)", "electronic energy, and free energy at 200, 300 and 400 °C with each gas at 1 bar, in eV": {"rev-vdW-DF2": [-0.29, -0.78, -0.82, -0.86], "r²SCAN+rVV10": [-0.12, -0.61, -0.64, -0.69], "optB88-vdW": [-0.35, -0.84, -0.88, -0.92], "RPBE": [0.37, -0.12, -0.16, -0.2]}, "agreement": "The functionals agree on the sign at 300 °C, where they differ by up to 0.72 eV, or 115% of its mean size."}}, "decomposition_in_the_gas": {"method": "Single points in Gaussian bases in our DFT code, on PBE0-D3(BJ) structures, for the single steps that a search with the learned potential OrbMol-v2 found likeliest. Saddles have transition-state theory's rates, and bonds that break without one a ceiling, from rejoining at every collision. The rates are for 10 Pa of the vapour in 100 Pa of N2, and are forward ones alone, so less is lost where the products rejoin. Surfaces, chains and routes of several steps aren't counted, and can be far faster. Against 5 measured rates of silanes' and aluminium alkyls' eliminations at high pressure, the rates were off by a mean factor of 18.1 in ωB97M-V, 19.8 in PBE0-D3(BJ) and 86.0 in r²SCAN-D4. As free-energy barriers, in ωB97M-V, 8 differences between them of over 0.2 eV (0.68 on average) were 29% off, and 100% had the right sign. So ωB97M-V missed our pass mark (tenfold, with differences under 50% off and 85% right in sign). No transition metal's rate was checked, nor the slowing at low pressure. These rates aren't in the simulation.", "Mo(PhEt)2": {"fastest_at_400_°C": "Mo(PhEt)2 → Mo(cyclo[C(CH2)CHCHCHCHCH])(PhEt) + CH3", "log10 of a ceiling on the calculated channels' forward rate per second at 200, 300 and 400 °C": {"ωB97M-V": [-14.9, -8.8, -4.5], "PBE0-D3(BJ)": [-14.3, -8.4, -4.2], "r²SCAN-D4": [-11.4, -6.0, -2.1], "ωB97M(2)": [-17.5, -11.0, -6.4]}}, "O2": {"fastest_at_400_°C": "O2 → 2 O", "log10 of a ceiling on the calculated channels' forward rate per second at 200, 300 and 400 °C": {"ωB97M-V": [-48.3, -38.7, -32.0], "PBE0-D3(BJ)": [-49.1, -39.4, -32.5], "r²SCAN-D4": [-51.4, -41.2, -34.1], "ωB97M(2)": [-47.9, -38.4, -31.7], "CCSD(T)": [-45.8, -36.6, -30.2]}}, "NH3": {"fastest_at_400_°C": "NH3 → NH2 + H", "log10 of a ceiling on the calculated channels' forward rate per second at 200, 300 and 400 °C": {"ωB97M-V": [-38.2, -29.6, -23.6], "PBE0-D3(BJ)": [-36.8, -28.6, -22.7], "r²SCAN-D4": [-36.3, -28.1, -22.3], "ωB97M(2)": [-38.4, -29.8, -23.8], "CCSD(T)": [-37.9, -29.4, -23.5]}}}}, "simulated_growth": {"about": "Simulated every 25 °C. Growth is the metal's atoms a nm² in the last cycle, and counts from 0.15. It's unlimited, as in chemical vapour deposition, if it's over 30 or if a dose of the precursor by itself still deposits over a quarter as much after 200 to 1,900 s of it, on the shared steps, which lack any traps or routes that this cycle's add. That deposit may then still be changing, by tenfold or more. What one reactant deposits otherwise is named at about that share, and etching is a net loss of the metal. Such rates assume an endless supply of gas. Self-limited growth needn't be saturated, since the cycle may clear the residues that stop a reactant by itself. A window is where growth is self-limited, the metal's share of the deposit is within 9 at.% of the film's, the precursor doesn't go on depositing with its residues, and no foreign solid is named. One is named only if it's favoured at the end of every dose (in unlimited growth, of the precursor's), among the elements and the incomplete set of compounds, nearly all binary, that were calculated. The face also has to hold over one atom a nm² of each of its foreign elements, even if only in whole ligands, so a solid may be favoured within a window too. Of several, the one that gains most for each of its atoms is named, though another may be more stable. All four functionals put every checked deposition from a halide, a carbonyl or RuO4 too far uphill, by about half of its enthalpy's mean size, so a lack of growth, or etching, may be false even where they agree.", "doubt": "The precursor's carbon has no sink in the model's main runs, so any that stays shuts the face, and limits the growth by assumption. A lack of deposition by the precursor alone, or a window's upper end, is therefore no sign that it's stable. In the other limit, if its carbon can also become graphite with no barrier, which may be too easy, the precursor alone first goes on depositing at 200 °C in rev-vdW-DF2. Only bare C atoms and chains become graphite, so any other fragments can jam the face, and delay that by over 100 K. Near or below the simulated amounts of O*, DFT's layers rebuild the face or react, so their saturation is unsure, and a real face may go on reacting. Whether rev-vdW-DF2 has a window rests on which adsorbates are assumed to crowd each other.", "rev-vdW-DF2": {"outcomes": {"50 to 325 °C": "no growth of Mo, with solid MoO2 favoured", "350 °C": "self-limited growth, with solid MoO2 favoured", "375 to 650 °C": "self-limited growth"}, "°C": [100, 150, 200, 250, 300, 350, 400], "Mo in a cycle": [0, 0, 0, 0, 0, 1.0, 1.0], "Mo from the precursor alone, with no sink for its carbon": [0, 0, 0, 0, 0, 0, 0], "Mo from the precursor alone, if its residues can form solids, and its carbon graphite, with no barrier": [0, 0, 0.9, 5.1, 77, 740, 2900], "earlier_cycles_that_did_grow_where_the_last_doesn't,_if_ten_or_more": {"325 °C": 24}, "C left in broken ligands by its first dose": [19, 19, 19, 18, 14, 14, 14], "at_325_°C_where_the_cycles_give_no_growth": {"left_on_each_nm2": {"O*": 16, "MoO(PhEt)*": 1.8}, "most_limiting_step": "The face is still slowly filling with C, of which the doses remove less than they bring."}}, "r²SCAN+rVV10": {"outcomes": {"50 to 350 °C": "no growth of Mo, with solid MoO2 favoured", "375 to 400 °C": "self-limited growth, with solid MoO2 favoured", "425 to 650 °C": "self-limited growth"}, "°C": [100, 150, 200, 250, 300, 350, 400], "Mo in a cycle": [0, 0, 0, 0, 0, 0, 1.0], "Mo from the precursor alone, with no sink for its carbon": [0, 0, 0, 0, 0, 0, 0], "Mo from the precursor alone, if its residues can form solids, and its carbon graphite, with no barrier": [0, 0, 0.012, 1.3, 8.1, 100, 700], "C left in broken ligands by its first dose": [20, 20, 20, 20, 18, 14, 14], "at_350_°C_where_the_cycles_give_no_growth": {"left_on_each_nm2": {"O*": 15, "MoO(PhEt)*": 1.8}, "most_limiting_step": "The face is still slowly filling with C, of which the doses remove less than they bring."}}, "optB88-vdW": {"outcomes": {"50 to 325 °C": "no growth of Mo, with solid MoO2 favoured", "350 to 375 °C": "self-limited growth, with solid MoO2 favoured", "400 to 650 °C": "self-limited growth"}, "°C": [100, 150, 200, 250, 300, 350, 400], "Mo in a cycle": [0, 0, 0, 0, 0, 1.1, 1.2], "Mo from the precursor alone, with no sink for its carbon": [0, 0, 0, 0, 0, 0, 0], "Mo from the precursor alone, if its residues can form solids, and its carbon graphite, with no barrier": [0, 0, 1.1, 6.1, 95, 870, 2900], "earlier_cycles_that_did_grow_where_the_last_doesn't,_if_ten_or_more": {"325 °C": 34}, "C left in broken ligands by its first dose": [19, 19, 19, 16, 14, 14, 14], "at_325_°C_where_the_cycles_give_no_growth": {"left_on_each_nm2": {"O*": 16, "MoO(PhEt)*": 1.8}}}, "RPBE": {"outcomes": {"50 to 600 °C": "no growth of Mo, with solid Mo4O11 favoured", "625 to 650 °C": "no growth of Mo"}, "°C": [100, 150, 200, 250, 300, 350, 400], "Mo in a cycle": [0, 0, 0, 0, 0, 0, 0], "Mo from the precursor alone, with no sink for its carbon": [0, 0, 0, 0, 0, 0, 0], "Mo from the precursor alone, if its residues can form solids, and its carbon graphite, with no barrier": [0, 0, 0, 0, 0, 0, 0], "C left in broken ligands by its first dose": [0, 0, 0, 0, 0, 0, 0], "at_400_°C_where_the_cycles_give_no_growth": {"left_on_each_nm2": {"O*": 14}, "most_limiting_step": "Mo(PhEt)2* → Mo(cyclo[C(CHCH3)CHCHCHCHCH])(PhEt)* + H*, in the dose and purge of Mo(PhEt)2. Its barrier on the bare face is 0.46 eV. Made ten times faster both ways, it raises the growth a few cycles later from 5.7e-07 to 0.0021, the most of 38 tried that pile up no residue. Over the last 20 of 200 more cycles the mean growth is 0.0021 with that haste, and 8.6e-07 without."}}, "rev-vdW-DF2, if every adsorbate crowds every other": {"50 to 100 °C": "no growth of Mo, with solid MoO2 favoured", "125 to 225 °C": "no growth of Mo, with solid C favoured", "250 to 575 °C": "no growth of Mo, with solid MoO2 favoured", "600 to 650 °C": "no growth of Mo, with solid MoO2 favoured; the precursor by itself deposits more if its residues can form MoC"}}, "one_simulated_cycle": {"about": "Cycle 3 of rev-vdW-DF2's simulation at 400 °C, on each nm². Only the largest amounts are given.", "doses": [{"dose": "Mo(PhEt)2", "gases_given_off_less_taken_up": {"H2(g)": 9.2, "Mo(PhEt)2(g)": -1.0, "CO(g)": 0.75, "CO2(g)": 0.17, "PhEt(g)": 0.16, "cyclo[C(CHCH2)CHCHCHCHCH](g)": 0.084, "cyclo[C(CCH)CHCHCHCHCH](g)": 0.024}, "left_after_its_purge": {"O*": 14, "C2*": 6.1, "C*": 1.4}}, {"dose": "O2", "gases_given_off_less_taken_up": {"O2(g)": -14, "CO2(g)": 14, "CO(g)": 0.057}, "left_after_its_purge": {"O*": 15}}, {"dose": "NH3", "gases_given_off_less_taken_up": {"O2(g)": 0.04}, "left_after_its_purge": {"O*": 15}}]}, "simulated_window_up_to_400_°C": {"rev-vdW-DF2": "375 to 400 °C", "r²SCAN+rVV10": "none", "optB88-vdW": "400 °C", "RPBE": "none", "agreement": "The functionals disagree on whether there is one.", "rev-vdW-DF2, if every adsorbate crowds every other": "none", "what the precursor's own deposition leaves of each window if its carbon can also become graphite with no barrier": {"rev-vdW-DF2": "none", "optB88-vdW": "none"}, "caveat": "Within rev-vdW-DF2's window, a long dose of the precursor by itself favours solid C. It might go on decomposing on that solid, which the model can't show, so a real window may end far lower.", "solids_within_a_cycle": "At 400 °C rev-vdW-DF2 favours solid MoC after Mo(PhEt)2, by 0.37 eV an atom; and MoO2 after O2, by 1.51 eV an atom; and MoO2 after NH3, by 1.24 eV an atom. The model keeps such atoms on top, for another dose to remove, so a real film may be less pure, or that solid.", "self-limited growth, without the window's other conditions": {"rev-vdW-DF2": "350 to 400 °C", "r²SCAN+rVV10": "375 to 400 °C", "optB88-vdW": "350 to 400 °C", "RPBE": "none"}}}